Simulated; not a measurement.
{"formula": "ScAlO3", "space_group": "Pnma", "property": "a first look at the mean thermal expansion and, from orthorhombic up, each axis's", "method": {"name": "quasi-harmonic phonons in a learned potential, starting from the crystal as relaxed in r²SCAN", "program": "the learned potential PET-OMat", "settings": {"potential": "PET-OMat"}, "run_in": "PET-OMat", "by_quantity": ["bulk modulus: PET-OMat, Reuss's bound at 300 K, on a structure that the potential relaxed and DFT didn't", "Grüneisen parameter: PET-OMat, quasi-harmonic to first order, on a structure that the potential relaxed and DFT didn't, at 300 K", "heat capacity: PET-OMat, quasi-harmonic to first order, at constant pressure, on a structure that the potential relaxed and DFT didn't, at 300 K", "linear thermal expansion: PET-OMat, quasi-harmonic to first order, on a structure that the potential relaxed and DFT didn't, at 300 K; a mean over directions", "mean linear thermal expansion: PET-OMat, quasi-harmonic to first order, on a structure that the potential relaxed and DFT didn't; a mean over directions"], "in_general": "The potential, not DFT, relaxes the crystal, whose phonons are calculated with it pulled and pushed. Grüneisen's relation gives the expansion, at the volume of 0 K. A potential's phonons can change erratically with strain. Which axis expands most is often wrong. The potential gives the forces and stresses. Our own scripts relax the crystal and take its compliance and force constants by finite differences, phonopy interpolates those, and the scripts sum over the modes.", "caveats": ["The phonons are on a dense mesh, with the crystal pulled and pushed a little. The axes are those of its cell in Pnma, with a = 5.26, b = 7.30 and c = 4.98 Å. The values along them are very unsure: the length of our pulls alone can part two equivalent directions by 10 × 10⁻⁶/K, as it did when hcp Zr was treated as orthorhombic. It leaves out electrons, spins, defects, melting and other changes of phase, and any anharmonicity beyond the modes' shift with strain.", "This first-order formula was chosen here over the full quasi-harmonic one because it matched measured expansions better, and this crystal may have been among those compared."]}, "values": {"mean_linear_thermal_expansion_at_300_K_by_a_learned_potential_in_10⁻⁶/K": 8.5, "mean_linear_thermal_expansion_from_300_to_1000_K_by_a_learned_potential_in_10⁻⁶/K": 10.5, "mean_Grüneisen_parameter_at_300_K_by_a_learned_potential": 1.62, "thermal_pressure_coefficient_at_300_K_by_a_learned_potential_in_MPa/K": 5.03, "Reuss_bulk_modulus_at_300_K_by_a_learned_potential_in_GPa": "193.8 (and 203.2 at 0 K without vibrations)", "heat_capacity_at_constant_pressure_at_300_K_by_a_learned_potential_in_J/(K·mol_of_atoms)": 18.3, "thermal_expansion_along_a_at_300_K_by_a_learned_potential_in_10⁻⁶/K": 6.7, "thermal_expansion_along_b_at_300_K_by_a_learned_potential_in_10⁻⁶/K": 8.7, "thermal_expansion_along_c_at_300_K_by_a_learned_potential_in_10⁻⁶/K": 10.2}, "structure": {"cell": {"a": 5.223, "b": 7.211, "c": 4.928}, "sites": [["Sc", "4c", 0.0695, 0.25, 0.4783], ["Al", "4a", 0, 0, 0], ["O", "4c", 0.4555, 0.25, 0.6208], ["O", "8d", 0.1948, 0.5617, 0.6916]], "relaxed_in": "r²SCAN", "starting_structure": "a measured one from the Crystallography Open Database"}, "notes_on_the_results": {"notes": ["Thermal expansion, quasi-harmonic to first order, in the learned potential PET-OMat, which learned PBE. The potential itself relaxed the crystal, to 9.55 Å³ per atom, and every value here is for that structure, which DFT didn't relax. The phonons are on a dense mesh, with the crystal pulled and pushed a little. The axes are those of its cell in Pnma, with a = 5.26, b = 7.30 and c = 4.98 Å. The values along them are very unsure: the length of our pulls alone can part two equivalent directions by 10 × 10⁻⁶/K, as it did when hcp Zr was treated as orthorhombic. It leaves out electrons, spins, defects, melting and other changes of phase, and any anharmonicity beyond the modes' shift with strain.", "At 300 K the mean linear coefficient is 8.5 × 10⁻⁶/K: 6.7 along a, 8.7 along b and 10.2 along c. The mean coefficient is 2.4 at 100 K, 6.3 at 200 K, 9.7 at 400 K, 10.3 at 500 K, 10.9 at 700 K, 11.3 at 1000 K and 11.4 at 1300 K, and averages 10.5 from 300 to 1000 K. The modes and the stiffness are kept as at 0 K, so a real crystal's coefficient usually rises further when hot.", "At 300 K the coefficient is the mean Grüneisen parameter, 1.62, times the heat capacity, 3.11 J/(K cm³), over three times the bulk modulus, 196.4 GPa by Reuss's bound, all at the volume that zero-point motion gives at 0 K. The first two multiply to the thermal pressure coefficient, by which the pressure rises at fixed volume: 5.03 MPa/K.", "The lowest third of the modes, at 224 cm⁻¹ on average and with 46% of their kinetic energy on Sc, have a Grüneisen parameter of 1.66, and add 3.7 × 10⁻⁶/K to the mean coefficient. For the middle third (410 cm⁻¹, 62% on O) those are 1.65 and 2.9, and for the highest (590 cm⁻¹, 81% on O) 1.49 and 1.9.", "If the cell were held, the thermal pressure would grow by 5.15 along a, 4.56 along b and 5.66 along c, in MPa/K. The compliances that turn that into strain, at the volume of 0 K, are S₁₁ = 3.08, S₂₂ = 4.96, S₃₃ = 3.30, S₁₂ = −1.34, S₁₃ = −0.54 and S₂₃ = −1.25 per TPa.", "Zero-point motion changes the static crystal's volume by +0.99%, and warming to 300 K by a further +0.39%. That takes the bulk modulus from the static crystal's 203.2 GPa to 193.8. The heat capacity at 300 K is 18.1 J/(K·mol of atoms) at constant volume, and 18.3 at constant pressure."]}, "run_times": {"this_calculation": ["The learned potential PET-OMat, relaxation (20 atoms): 11 s on 4 vCPUs (Intel Xeon).", "The learned potential PET-OMat, relaxation, and quasi-harmonic phonons in supercells (20-atom unit cell): 4.0 min on 4 vCPUs (Intel Xeon).", "Together these used 17 vCPU-minutes."]}}